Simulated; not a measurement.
{"formula": "MnNi9Al2", "space_group": "P4/mmm", "property": "optical response and colour of a metal", "method": {"name": "r²SCAN", "program": "dft", "known_error": "In our tests on 21 metals, its reflectance near 633 nm missed the measured one by 4 percentage points in the median, but by 19 to 28 in copper, TiN and AuAl₂, and in an earlier test by 38 in VN."}, "notes": ["The spectrum is that of independent particles, without local fields or spin–orbit coupling. The free electrons' damping isn't calculated, but taken as 0.1 eV. The transitions between bands are smeared by 0.1 eV, and their lifetimes, which would smooth peaks and dips, are left out.", "A reflectance is a flat surface's at normal incidence, and the colour is that of its mirror reflection in daylight. They and ε are means over polarisations. The film is free-standing and has that mean ε, and the sunlight is AM1.5G. The sphere is far smaller than the wavelength, and a value for a range is a mean over photon energy.", "These are the figures of the magnetic order that is given, and can change much with that order. The plasma energy and colour can be far off if the moments are false.", "The lowest plasmon is taken as the first energy at which ε₁ rises through zero with an ε₂ under 2, or under 5 if that zero is sharp. The strongest peak of energy loss can lie far higher. Over 8 eV ε₁ often grazes zero, so the plasmon can be many eV wide, and another zero could have counted. Its energy hasn't been tested against measurement.", "The remaining notes are on the crystal's structure and ground state.", "r²SCAN can give a metal moments that are too large, or that the real one lacks, and can choose the wrong order."], "values": {"unscreened_plasma_energy_of_free_electrons_eV": 4.33, "least_unscreened_plasma_energy_over_polarisations_eV": 3.89, "polarisation_of_plasmon_and_onset": "across c", "lowest_plasmon_eV": 13.12, "interband_onset_eV": null, "reflectance_percent": {"450 nm": 61, "550 nm": 65, "633 nm": 65, "650 nm": 64}, "permittivity_at_633_nm": {"ε1": -8.0, "ε2": 29}, "interband_ε2": {"0.5 eV": 62, "0.75 eV": 55, "1 eV": 44, "1.25 eV": 33, "1.5 eV": 33, "2 eV": 28, "3 eV": 12, "5 eV": 7.3}, "plasmonic_quality_−ε1/ε2_at_633_nm": 0.28, "colour_CIELAB": {"L*": 84, "a*": -1, "b*": 4, "C*": 4}, "sunlight_absorbed_by_an_opaque_piece_percent": 35, "daylight_through_a_10_nm_film_percent": 18, "width_of_hyperbolic_range_eV": 0.0, "absorption_of_a_small_sphere_in_water_um2_per_um3": {"400 to 700 nm": 15, "700 to 1350 nm": 4.2}, "mean_interband_ε2_from_800_to_2500_nm": 44}, "structure": {"cell": {"a": 3.539, "c": 10.576}, "sites": [["Mn", "1a", 0, 0, 0], ["Ni", "1c", 0.5, 0.5, 0], ["Ni", "2e", 0, 0.5, 0.5], ["Ni", "2h", 0.5, 0.5, 0.3344], ["Ni", "4i", 0, 0.5, 0.1681], ["Al", "2g", 0, 0, 0.3341]], "relaxed_in": "r²SCAN", "starting_structure": "a calculated one from the Alexandria database"}, "ground_state": {"method": "r²SCAN", "program": "dft", "energy_above_hull_meV_per_atom": 8, "magnetic_order": "ferromagnetic"}, "notes_on_the_results": {"notes": ["The free electrons' plasma energy is 4.33 eV (4.5 across c and 3.9 along c). The plasmon is given for light polarised across c, where the crystal conducts best. With the transitions between bands, the lowest plasmon lies at 13.12 eV, where that polarisation's ε₁ rises through zero and ε₂, with the free electrons' part, is 1.8.", "For light polarised across c, the ε₂ of the transitions between bands is already over 1 at 0.3 eV, the lowest energy that is looked at, so no onset is given. A clear window, in which it stays under 1 just above the plasmon, is looked for only where the plasmon lies under 5 eV.", "At 633 nm, depending on the polarisation, it reflects 63% across c and 68% along c, a contrast of 4 points by the unrounded values.", "The absorption of a small sphere of it in water has no strong, clear peak between 0.5 and 5 eV, but rises to 65 μm² per μm³ by 5 eV. The sphere's plasmon needs ε₁ near −3.5 and a small ε₂.", "From 1.44 eV to 1.53 eV, ε₁ is negative for one polarisation and positive for another. But to count as hyperbolic it has to be larger in size than ε₂ in both, and no such range is 0.05 eV wide. Within that stretch it comes nearest at 1.48 eV, where ε is −1.7 + 33i across c and 0.81 + 32i along c."]}, "run_times": {"this_property": ["r²SCAN single point with independent-particle optics (12 atoms, 726 k-points, 363-point k-mesh for the optics, 192 bands, k·p interpolation between the k-points, spin-polarised): 47 s on 16 vCPUs (AMD EPYC)."]}}